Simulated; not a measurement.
{"formula": "In3Ga4Ge2", "space_group": "P-62m", "property": "electric field gradients and quadrupole couplings", "method": {"name": "r²SCAN", "program": "dft", "known_error": "In our tests on 74 crystals, 83 quadrupole couplings of various elements lay typically 10% from the measured ones, and within 25% four times in five, though small ones can be far off."}, "notes": ["Spin–orbit coupling is left out, which can move the gradients at and beside In. In our tests it moved some heavy elements' by next to nothing, and Bi's in Bi₂Se₃ by over half."], "caution": "Some of these results are doubtful; see the notes after them.", "values": {"sites": null}, "structure": {"cell": {"a": 7.175, "c": 4.29}, "sites": [["In", "3f", 0.4086, 0, 0], ["Ga", "1a", 0, 0, 0], ["Ga", "3g", 0.7451, 0, 0.5], ["Ge", "2d", "1/3", "2/3", 0.5]], "relaxed_in": "r²SCAN", "starting_structure": "a calculated one from the Alexandria database"}, "ground_state": {"method": "r²SCAN", "program": "dft", "energy_above_hull_meV_per_atom": 128, "magnetic_order": "none"}, "notes_on_the_results": {"notes": ["The gradients are for atoms at rest. Vzz is the tensor's principal value of largest size, in 10²¹ V/m², and η its asymmetry. C_Q is the size of eQVzz/h, for ⁶⁹Ga, which has spin 3/2 and Q = +171 mb (Stone, IAEA, INDC(NDS)-0833, 2021). A site's number counts its element's sites in the structure's order. None is given as a value, since a gradient at Ga didn't settle.", "The gradient at Ga1 didn't settle, since its Vzz of about +0.12 changes by 0.06 on a coarser mesh of k-points.", "At Ga2, Vzz = +0.97 along c and η = 0.15, so ⁶⁹Ga has C_Q = 4.00 MHz and its NQR line at 2.01 MHz.", "By Löwdin's projections, Ga2's p orbital along the axis of Vzz holds 0.58 electrons, and the two across it 0.58 each on average. These counts move charge from anions to cations, so they compare only between sites with like neighbours, and to about 0.03 electron. In our tests an imbalance of under 0.2 electron followed the gradient poorly.", "Vzz at other sites: In +1.95, Ge +1.09.", "At another element's site that isn't called unsure, a coarser mesh of k-points may change the gradient by up to a quarter, or by 0.04 × 10²¹ V/m² where it is small."]}, "run_times": {"this_property": ["r²SCAN single point with electric field gradients (9 atoms, 2,736 k-points): 37 s on 16 vCPUs (Intel Xeon).", "r²SCAN single point with electric field gradients (9 atoms, 1,215 k-points): 64 s on 4 vCPUs (Intel Xeon).", "r²SCAN single point (9 atoms, 588 k-points): 45 s on 4 vCPUs (Intel Xeon).", "Together these used 17 vCPU-minutes."]}}